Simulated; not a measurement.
{"formula": "La2RhIr3As4", "space_group": "P-4m2", "property": "electric field gradients and quadrupole couplings", "method": {"name": "r²SCAN", "program": "dft", "known_error": "These runs use the DFT code's usual PAW data, as the ground state did."}, "notes": ["The gradients are for atoms at rest. Vzz is the tensor's principal value of largest size. A coupling is the size of eQVzz/h, for the isotope's tabulated quadrupole moment Q (Stone, IAEA, INDC(NDS)-0833, 2021). A site's number counts its element's sites in the structure's order.", "Spin–orbit coupling is left out, which can move the gradients at and beside Ir. In our tests it moved some heavy elements' by next to nothing, and Bi's in Bi₂Se₃ by over half.", "The gradients are those of the magnetic state, whose order, uneven filling of the orbitals or slight distortion can give a site a gradient or an asymmetry that the structure's symmetry forbids. Where it makes a site's atoms differ, the largest is given. An NQR line leaves out the hyperfine field of that order, which would split it.", "The gradient at Ir depends on how its open d shell is filled, which spin–orbit coupling, left out here, can change. In our tests on four salts of Fe with nearly degenerate d orbitals, the splittings were mostly 1.6 to 3 times too large.", "The remaining notes are on the crystal's structure and ground state.", "The magnetic orders were compared without spin–orbit coupling, which is strong on Rh, and can change which is lowest."], "caution": "Some of these results are doubtful; see the notes after them.", "values": {"sites": {"La": {"Vzz_1e21_V_per_m2": 0.97, "asymmetry": 0.7, "isotope": "139La", "quadrupole_coupling_size_MHz": 4.81, "highest_NQR_line_MHz": 0.979}, "Rh": {"Vzz_1e21_V_per_m2": -3.39, "asymmetry": 0.0}, "Ir1": {"Vzz_1e21_V_per_m2": -16.0, "asymmetry": 0.0, "Vzz_axis": "along c", "isotope": "191Ir", "quadrupole_coupling_size_MHz": 316, "highest_NQR_line_MHz": 158}, "Ir2": {"Vzz_1e21_V_per_m2": -4.48, "asymmetry": 0.13, "Vzz_axis": "along c (towards a neighbouring As)", "isotope": "191Ir", "quadrupole_coupling_size_MHz": 88.3, "highest_NQR_line_MHz": 44.3}, "As1": {"Vzz_1e21_V_per_m2": -5.67, "asymmetry": 0.0, "isotope": "75As", "quadrupole_coupling_size_MHz": 42.7, "highest_NQR_line_MHz": 21.3}, "As2": {"Vzz_1e21_V_per_m2": -5.3, "asymmetry": 0.0, "isotope": "75As", "quadrupole_coupling_size_MHz": 39.9, "highest_NQR_line_MHz": 19.9}, "As3": {"Vzz_1e21_V_per_m2": -1.43, "asymmetry": 0.28, "isotope": "75As", "quadrupole_coupling_size_MHz": 10.8, "highest_NQR_line_MHz": 5.46}}}, "structure": {"cell": {"a": 4.363, "c": 9.847}, "sites": [["La", "2g", 0, 0.5, 0.2554], ["Rh", "1a", 0, 0, 0], ["Ir", "1b", 0.5, 0.5, 0], ["Ir", "2g", 0, 0.5, 0.6148], ["As", "1c", 0.5, 0.5, 0.5], ["As", "1d", 0, 0, 0.5], ["As", "2g", 0, 0.5, 0.8657]], "relaxed_in": "r²SCAN", "starting_structure": "a calculated one from the Alexandria database"}, "ground_state": {"method": "r²SCAN", "program": "dft", "energy_above_hull_meV_per_atom": 2, "magnetic_order": "ferromagnetic", "kind_of_order_is_decided_in_this_method": false}, "notes_on_the_results": {"notes": ["By Löwdin's projections in the DFT code, Ir1's d orbitals hold 8.09 electrons, and dxy + dx²−y² − (dxz + dyz)/2 − dz² is −0.19, with z along the axis of Vzz; Ir2's d orbitals hold 8.07 electrons, and dxy + dx²−y² − (dxz + dyz)/2 − dz² is −0.14, with z along the axis of Vzz. These counts move charge from anions to cations, so they compare only between sites with like neighbours, and to about 0.03 electron. A positive imbalance makes Vzz more positive, but uneven p orbitals, which aren't counted, often outweigh it.", "The gradient at Ir1 and Ir2 is less sure than the known error says.", "At La, Rh, As1, As2 and As3, a coarser mesh of k-points may change the gradient by up to a quarter, or by 0.04 × 10²¹ V/m² where it is small.", "The remaining notes are on the crystal's structure and ground state.", "The magnetic order is undecided, since the lowest states are too close to rank with confidence. DFT often gives a metal weak moments that the real one lacks, so this one's may not be real."]}, "run_times": {"this_property": ["r²SCAN single point with electric field gradients (10 atoms, 2,028 k-points, spin-polarised): 2.6 min on 16 vCPUs (Intel Xeon).", "r²SCAN single point with electric field gradients on a coarser k-mesh as a check (10 atoms, 968 k-points, spin-polarised): 6.3 min on 4 vCPUs (Intel Xeon).", "r²SCAN single point (10 atoms, 512 k-points, spin-polarised): 32 s on 16 vCPUs (AMD EPYC).", "Together these used 76 vCPU-minutes."]}}